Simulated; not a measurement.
{"formula": "Y4RuGa", "space_group": "C2/c", "property": "magnetic ground state among collinear orders", "method": {"name": "r²SCAN", "program": "dft", "known_error": "On metals with no moment on V to Ni or in an f shell in our tests, it told rightly whether a magnet has a net moment or is an antiferromagnet in 4 of 7, gave moments to 7 of 18 that have no magnetic order, and made weak magnets' moments several times too large. Its competing phases and elements may have used any of our builds. Put on one zero, their energies agreed within 0.13 meV per atom in nine of ten, but about one magnetic run in fifty ended in another state."}, "notes": ["The moments are spins alone, and a site's is that within a sphere whose radius is about 0.4 of its atom's shortest bond.", "A label such as Y1 counts that element's sites, in the structure's order."], "caution": "Some of these results are doubtful; see the notes after them.", "structure": {"cell": {"a": 8.944, "b": 13.291, "c": 6.269, "beta": 121.43}, "sites": [["Y", "8f", 0.1214, 0.1779, 0.0909], ["Y", "8f", 0.212, 0.4367, 0.2996], ["Ru", "4e", 0, 1.0005, 0.25], ["Ga", "4e", 0, 0.6325, 0.25]], "relaxed_in": "r²SCAN", "starting_structure": "a calculated one from the Alexandria database"}, "values": {"magnetic_order": "ferromagnetic", "kind_of_order_is_decided_in_this_method": false, "net_moment_μB_per_formula_unit": 0.61, "magnetisation_T": 0.045, "site_moments_μB": {"Y1": 0.07, "Y2": 0.04, "Ga": -0.05}, "spin_polarisation_at_fermi_level_percent": -9, "list_of_orders": [{"order": "parallel spins", "energy_meV_per_magnetic_atom": 0}, {"order": "no moments", "energy_meV_per_magnetic_atom": 2.8}]}, "ground_state": {"method": "r²SCAN", "program": "dft", "energy_above_hull_meV_per_atom": 53}, "notes_on_the_results": {"notes": ["By their coarse meshes of k-points, the list's energies can be several meV off.", "The polarisation is averaged over about 0.1 eV, and is negative since it favours the minority spin.", "The magnetic order is undecided, since the lowest states are too close to rank with confidence. One of them has no moments, and the values are for another. DFT often gives a metal weak moments that the real one lacks, so this one's may not be real.", "This is the lowest state found from eight collinear starts. The list's distances and energies, per Y, are from rougher runs with fewer k-points, on the structure relaxed from parallel spins. With the two compared states relaxed and with the full k-points, the best other state lies 2.1 meV per Y higher."]}}